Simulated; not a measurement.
{"formula": "CaAg3Ni4O12", "space_group": "Im-3", "property": "magnetic ordering temperature, exchange couplings and magnons", "method": {"name": "r²SCAN linear response, with a classical Monte Carlo", "program": "The DFT code and UppASD 6.0.2"}, "notes": ["The spins are turned slightly, with all the electrons free to relax, and the energy is mapped on E = −Σ J e·e over pairs of unit vectors, so a positive J favours parallel spins.", "The response leaves out the U with which the crystal was relaxed.", "The Curie–Weiss temperature is much rougher than an ordering temperature, and can have the wrong sign where couplings compete.", "A coupling's neighbours are the number of such pairs that an atom of its first site has, on average.", "The remaining notes are on the crystal's structure and ground state.", "r²SCAN+U can choose the wrong magnetic order, or give one to a crystal that really has none."], "caution": "Some of these results are doubtful; see the notes after them.", "values": {"curie_temperature_K": 465, "mean_field_temperature_K": 650, "curie_weiss_temperature_K": 650, "model_keeps_the_order": true, "magnon_bandwidth_meV": 946, "spin_wave_stiffness_meV_Å2": 949, "exchange_stiffness_pJ_per_m": 5.7, "mean_spins_with_what_they_induce_μB": {"Ni": 0.75}, "chief_couplings": [{"pair": "Ni–Ni", "distance_Å": 3.68, "neighbours": 6, "J_meV": 29.2}, {"pair": "Ni–Ni", "distance_Å": 5.2, "neighbours": 12, "J_meV": -1.4}, {"pair": "Ni–Ni", "distance_Å": 7.36, "neighbours": 6, "J_meV": 1.5}]}, "structure": {"cell": {"a": 7.356}, "sites": [["Ag", "6b", 0, 0.5, 0.5], ["Ca", "2a", 0, 0, 0], ["Ni", "8c", 0.25, 0.25, 0.25], ["O", "24g", 0, 0.1826, 0.2977]], "relaxed_in": "r²SCAN+U (U = 2.4 eV on Ni)", "starting_structure": "a calculated one from the Open Quantum Materials Database"}, "ground_state": {"method": "r²SCAN+U", "program": "dft", "energy_above_hull_meV_per_atom": 46, "magnetic_order": "ferromagnetic"}, "notes_on_the_results": {"notes": ["An oxide or a halide without a gap is often a false metal, whose couplings can be far from the real crystal's.", "In this calculation it is a metal.", "All of one atom's couplings add up to: Ni +168 meV. The model fades them out between 12 and 24 Å, and each sum is of the faded ones, though the chief couplings are given whole.", "In the model this order is stable against every small turn, so no spiral, canting or other order lies lower.", "Moments this small change their size as they turn, which the model leaves out, so the temperatures may be wrong by a factor of two or more.", "The magnons are from linear spin-wave theory without anisotropy. The higher magnons would be broadened by the electrons' spin flips. The model holds these small moments at a fixed size, so its magnons may be far off.", "The response is on a k-mesh of 512 points, with a smearing of 0.1 eV.", "A metal's distant couplings converge slowly. In our test on 142 metals of up to 16 atoms, by the force theorem, a k-mesh 1.5 times as fine, with the couplings faded out by 36 Å, changed the mean-field temperature by a median 1%. It changed those stiffnesses and magnon speeds that we would give as values by a median 3%, and one in ten by over 14%, and it reversed the order's stability against small turns in 9 of the metals.", "The remaining notes are on the crystal's structure and ground state.", "The crystal comes out as a metal with its U, which suits insulators: a U favours moments, and an order of charges or orbitals that would open a gap can be missed."]}, "run_times": {"this_property": ["r²SCAN single point (20 atoms, 5×5×5 k-mesh, spin-polarised, light settings): 9 s on 4 vCPUs (AMD EPYC).", "r²SCAN single point with exchange couplings (20 atoms, 8×8×8 k-mesh, spin-polarised): 5.9 min on 8 vCPUs (Intel Xeon).", "UppASD, classical Heisenberg Monte Carlo temperature scan with the model's ground state and spin waves (4 spins and 2,376 couplings per cell, supercells of some thousands of spins): 5.4 min on 2 vCPUs (AMD EPYC).", "Together these used 58 vCPU-minutes."]}}